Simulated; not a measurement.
{"formula": "Tl3NbO4", "space_group": "Imm2", "property": "orbital make-up of the electronic states", "method": {"name": "r²SCAN, with Löwdin's projections of the states", "program": "our DFT code", "known_error": "In our tests on 61 crystals, our DFT code and VASP agreed within 0.05 eV on a centre and 1 point on a share nine times in ten, but another choice of orbitals often changes a share by 10 to 60% of itself, and typically moves a centre by 0.1 eV, or by 0.3 for an early metal's d and 0.7 for a metal's p."}, "notes": ["Our DFT code projects the states on free atoms' orbitals, made orthogonal by Löwdin's method, and our own script averages over energy, so counts and shares are approximate.", "A shell's centre is the mean energy of the middle 80% of its filled states, over all its element's atoms, and its marks are the means around their 10% and 90% points. Its count includes its share of the bonds, so a formally empty shell has one too.", "What a shell has below the lowest energy that is counted, as in the 2s bands of N, O and F, is left out, so its count can be short.", "Energies are from the valence-band top, and states are counted down to −12 eV, or −17 for Tl 6s. A shell may have gaps between its marks, so its centre is a mean and needn't be a level. Weight in a distant band can pull a mark far out, and the centre too.", "The shares of the highest filled and the lowest empty state are means over any states that are degenerate with them. Those within 0.3 eV can differ, since a flatter band nearby can outweigh that state.", "The rest of the states lies in shells that aren't named, such as most elements' outer s, or in no orbital, as between the atoms. Most metals' empty p shells aren't projected on, so their neighbours' counts and shares take in part of that weight.", "These states are calculated without spin–orbit coupling, which would split Tl 6p.", "The remaining notes are on the crystal's structure and ground state.", "The gap in r²SCAN is typically 20 to 30% too narrow, by our tests.", "With spin–orbit coupling a gap in r²SCAN is usually too narrow, so it needn't be nearer the real one than the gap without."], "structure": {"cell": {"a": 6.18, "b": 8.409, "c": 6.594}, "sites": [["Tl", "2a", 0, 0, 0], ["Tl", "4d", 0, 0.2308, 0.4632], ["Nb", "2b", 0, 0.5, 0.9524], ["O", "4c", 0.2437, 0, 0.3023], ["O", "4d", 0, 0.3197, 0.1105]], "relaxed_in": "r²SCAN", "starting_structure": "a calculated one, made by putting other elements into a structure from the Materials Project or the Crystallography Open Database and relaxing it with the learned potential PET-OMat"}, "values": {"filled_shells": {"Tl 6s": {"electrons_per_atom": 1.7, "centre_eV": -3.23, "lower_mark_eV": -5.5, "upper_mark_eV": -0.5}, "Tl 6p": {"electrons_per_atom": 0.7, "centre_eV": -2.7, "lower_mark_eV": -5.2, "upper_mark_eV": -0.7}, "Nb 4d": {"electrons_per_atom": 2.7, "centre_eV": -3.41, "lower_mark_eV": -5.1, "upper_mark_eV": -1.9}, "O 2p": {"electrons_per_atom": 4.8, "centre_eV": -2.32, "lower_mark_eV": -4.5, "upper_mark_eV": -0.9}}, "shares_within_0.3_eV_of_the_valence_band_top_percent": {"O 2p": 57, "Tl 6s": 34, "Tl 6p": 7, "Nb 4d": 1, "the rest": 2}, "shares_within_0.3_eV_of_the_conduction_band_bottom_percent": {"Tl 6p": 72, "O 2p": 9, "Tl 6s": 4, "Nb 4d": 2, "the rest": 12}, "shares_of_the_highest_filled_state_percent": {"O 2p": 58, "Tl 6s": 34, "Tl 6p": 6, "the rest": 2}, "shares_of_the_lowest_empty_state_percent": {"Tl 6p": 72, "O 2p": 11, "Tl 6s": 3, "Nb 4d": 1, "the rest": 13}}, "ground_state": {"method": "r²SCAN", "program": "our DFT code", "energy_above_hull_meV_per_atom": 0, "magnetic_order": "none"}, "run_times": {"this_property": ["Our DFT code, r²SCAN single point with density of states (8 atoms, 6×6×6 k-mesh, 12×12×12 k-mesh for the density of states): 30 s on 16 vCPUs (Intel Xeon)."]}}